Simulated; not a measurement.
{"formula": "Ba2CeNbO6", "space_group": "I4/m", "property": "refractive index and optical absorption", "method": {"name": "r²SCAN+U by independent particles, moved to HSE06's gap, without excitons, local fields, phonons or spin–orbit coupling", "program": "dft", "known_error": "We have no test on magnets, and in our tests on 54 other crystals with direct gaps over 1.2 eV, it missed the refractive index measured below the gap by 3% on average."}, "notes": ["Spin–orbit coupling, which is left out, splits a partly filled f shell, and may change the gap and this spectrum markedly.", "The onsets share the error of HSE06's gap. We have no test on such magnets, and in our tests on 44 magnetic insulators of 3d metals HSE06 missed the measured gap by 0.7 eV on average.", "Coordinates of k are in the reciprocal axes of the conventional cell.", "The remaining notes are on the crystal's structure and ground state.", "In our tests on UO₂, CeO₂ and CeF₃, the gap in r²SCAN+U was about 1 to 3 eV too narrow (against the measured gaps in Chen and Kaltsoyannis, J. Phys. Chem. C 126, 11426, 2022; Lukens et al., Chemical Science, 2023; and Itoh et al., Journal of Luminescence, 2009).", "r²SCAN+U can choose the wrong magnetic order, or give one to a crystal that really has none."], "caution": "Some of these results are doubtful; see the notes after them.", "structure": {"cell": {"a": 6.054, "c": 8.714}, "sites": [["Ba", "4d", 0, 0.5, 0.25], ["Ce", "2a", 0, 0, 0], ["Nb", "2b", 0, 0, 0.5], ["O", "4e", 0, 0, 0.2699], ["O", "8h", 0.2226, 0.3201, 0]], "relaxed_in": "r²SCAN+U (U = 1 eV on Ce)", "starting_structure": "a guess, made by putting other elements into another crystal's structure, and relaxing or resizing it with learned potentials"}, "values": {"refractive_index_at_long_wavelengths": 2.03, "electronic_permittivity": 4.13, "refractive_index_at_589_nm": 2.09, "birefringence_at_long_wavelengths": 0.017, "birefringence_at_589_nm": 0.003, "abbe_number": null, "onset_of_direct_absorption_at_1_per_μm_eV": 4.4, "onset_above_band_gap_eV": 2.4, "onset_of_direct_absorption_at_10_per_μm_eV": 5.85, "direct_absorption_at_589_nm_per_μm": 0.24, "efficiency_of_an_ideal_solar_cell_0.5_μm_thick_by_direct_absorption_percent": 5.6}, "ground_state": {"method": "r²SCAN+U", "program": "dft", "energy_above_hull_meV_per_atom": 0, "magnetic_order": "ferromagnetic", "kind_of_order_is_decided_in_this_method": false}, "notes_on_the_results": {"notes": ["Every transition is moved up by 1.50 eV, which makes the least direct gap 2.00 eV, as in HSE06. That is also its band gap.", "The transition across r²SCAN+U's least direct gap, at the zone-boundary point k = (0.5, 0.5, 0), is forbidden or nearly so: its Kane energy 2|p|²/m is under 0.01 eV. No transition at that point up to 3.0 eV higher has a mean Kane energy of 1 eV.", "Direct absorption that is under 1 per μm, but can still matter in a thick piece, begins at the least direct gap of 2.00 eV.", "The polarisations' onsets lie close together: their spread, from where one reaches 1 per μm to where all do, is 0.03 eV.", "Up to 9 eV, the mean ε₂, smoothed by 0.1 eV, has peaks of 0.31 at 4.9 eV and 8.0 at 6.7 eV.", "Light of 589 nm lies above the direct gap, so the index there is the real part of a complex one, which we haven't tested and which can change fast with the wavelength. The mean index rises by 0.0232 from 656 to 486 nm, for an Abbe number of 47.2, which doesn't count, since the crystal absorbs at or near those wavelengths.", "Sunlight (AM1.5G) offers 14.6 mA/cm² above the band gap of 2.00 eV, of which a film 500 nm thick on a mirror, with no reflection at its front, absorbs 3.6. With only the radiative loss of a perfect absorber with that gap, a film's efficiency would be 5.6%. That is as uncertain as the absorption near the edge.", "The shift exceeds the gap that it corrects, so the strength of the absorption near the edge is uncertain. Where that absorption is strong, the index is uncertain too, even at long wavelengths. In a magnet one shift for all transitions is crude, and those within an ion's own shell, which colour many such crystals, are missing. r²SCAN+U misplaces the f levels of Ce, so the transitions from or to them are unreliable.", "The remaining notes are on the crystal's structure and ground state.", "The magnetic order is undecided, since the lowest states are too close to rank with confidence."]}, "run_times": {"this_property": ["HSE06 single point with band energies (10 atoms, 4×4×4 k-mesh, bands at 2 k-points, spin-polarised): 3.2 min on 16 vCPUs (Intel Xeon).", "r²SCAN+U single point with independent-particle optics, 2 runs (10 atoms, 6×6×6 k-mesh, spin-polarised): 73 s (1 k-point for the optics, 40 empty bands) and 22 min (61 empty bands, k·p interpolation between the k-points) on 4 vCPUs (Intel Xeon).", "Together these used 2.4 vCPU-hours."]}}